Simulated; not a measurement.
{"series": "Guests put into the same voids of amorphous Pd₈₀Si₂₀, in which only the guest changes", "guest": "Al", "host": "amorphous Pd₈₀Si₂₀", "what": "One extra Al atom, put in turn into each cell's roomiest void and the roomiest that lies 4.5 Å or more from that, and the lowest way that was found out of the place in which it comes to rest. That can be the site of a host atom, which it has pushed away. These are single hops, often uphill or with neighbours moving too, and not a path across the film.", "method": "Plane-wave PAW DFT in our DFT code, in neutral cells at the host's own lattice, with a Gaussian smearing of 0.1 eV and no vibrational terms. r²SCAN relaxed the atoms to about 0.025 eV/Å, and ran climbing-image elastic bands to 0.06, at the one k-point (¼, ¼, ¼) and without the program's default test that a top has only one unstable direction. Its energies are single points with a search for lower electronic states, on a shifted 2×2×2 mesh, with a smooth cutoff centred on 510 eV, and are extrapolated to no smearing. PBEsol and RPBE have the same structures, scaled to the host's volume in that functional, with no relaxation or search of their own, so a very low barrier can come out negative. They start from r²SCAN's state, or for a foreign guest from V to Ni afresh, with a moment on it.", "search": "The learned potential PET-MAD-S 1.6 let the guest fall, up to six times, to any lower state that it found within 2 Å or behind a barrier under 0.3 eV. It then pulled it in up to 16 directions until it rested in a well 2 Å or more away, and relaxed up to six of those paths. r²SCAN ran up to four of the lowest. From r²SCAN's start, another learned potential then made bands to up to 32 points around the guest, and r²SCAN ran up to three of the lowest. Where r²SCAN met a lower start, both searches proposed again from there, for up to six rounds in all. r²SCAN's lowest band from the last start that moves the guest 1.8 Å or more is given, with any that ends in a well preferred.", "definitions": "The solution energy is the cell's with the guest, less the host's and that of an atom of the guest's element. Where the host relaxed to a lower state once the guest was taken out, that state is the reference (host_settled_by_eV). The barrier is the path's top over its start, and the top over the element is the sum of those two. Any settling of the glass along the path counts in its top and end. An element's reference is its crystal, relaxed in each functional: face-centred cubic Al. A rate is (kT/h) exp(−barrier/kT), with that prefactor assumed, for a guest that is already at the start. It ignores the hop back, and so is no rate of diffusion. Neighbours lie within 0.45 Å of the sum of the two covalent radii. Charges and volumes are Bader's, and are null where the program warned of unstable basins at or beside the guest, and for Be, whose charges proved erratic. Moments are Hirshfeld's, and in a host that is otherwise no magnet a small one on the cell alone may be an artefact. atoms_near lists those within 3.6 Å of the guest, by their x, y and z from it in Å. band is at the one k-point, and gives each image's distance of the guest from its start in Å, and its energy in eV. Of the other bands, an unfinished one was usually stopped as too high, so its top is no saddle, and one to no well ends under 0.05 eV below its top. band's_warnings are the program's own codes. estimated_change_at_a_relaxed_volume_eV comes from the pressures and the bulk modulus, and isn't included in any value.", "lab_check": "This missed its check. In 16 scored cases in Pd–Cu–Si and Fe–Ni–B glasses, the main method's mean barrier was on average 58% from the measured activation energy of diffusion (as tabulated by Faupel et al., Rev. Mod. Phys., 2003), and too low in all, where our mark was 25%. So these single hops' barriers and rates shouldn't be taken for those of long-range diffusion. Changes between guests in one glass were off by a mean of 0.84 eV, or 95% of their measured size, and 29 of the 45 over 0.3 eV had the right sign. No solution energy was checked.", "known_errors": "Sites differ, so in nitrides and carbides a case's mean solution energy has a standard error of about 0.24 eV (34% of its typical size), and its mean barrier one of 0.23 eV (18%). In other hosts those are 0.16 eV (26%) and 0.18 eV (16%). A missed path leaves a barrier too high, and a missed site leaves a solution energy too high and usually its barrier too low. A settling of the glass that no run exposed counts as binding, and leaves a solution energy too low. The later rounds of the search lowered the first round's top by over 0.1 eV in 161 of 791 voids. In 5% of hops the motion across the top is chiefly the host's, so the barrier of the guest's own step may differ. In 15 cases, a search twice as hard from another seed moved 90 solution energies by a mean of 0.24 eV (31% of their mean size): 22 down and 14 up by over 0.1 eV, and at worst by 2.0. It moved 88 barriers by a mean of 0.29 eV (22% of their mean size): 22 down and 24 up by over 0.1 eV, and at worst by 2.5. It moved those 15 cases' mean barriers by a mean of 0.16 eV (12% of their mean size). Going from the one k-point to the mesh moved 1309 barriers of voids and vacancies by a mean of 0.05 eV (5% of their mean size), and a 3×3×3 mesh then moved 16 voids' barriers by a mean of 0.02 eV (1% of their mean size). VASP's r²SCAN, on the same structures, differed from 23 barriers by a mean of 0.005 eV (0.5% of their mean size). The test of a top's order left 13 voids' barriers unchanged, 12 of them in metallic glasses. Three more, in trial cells of nitrides, gave no comparison, as the repeat found a lower start. No larger cell was tried.", "the_host": {"cells": "3 periodic cells with no surface, chosen from four or five for a low energy and no strong Bragg peak, though so small a cell can be partly ordered or demixed. Learned potentials quenched them from the melt (NEP89, under 1 GPa, at about 2 and 8 K/ps). The learned PET-MAD-S 1.6 annealed each briefly and kept whichever of 490 or more local disturbances, swaps of unlike atoms among them, lowered it, and r²SCAN relaxed it to about zero stress. Such a glass can still settle further, and a deposited film can be more porous, less pure or crystalline.", "atoms_in_a_cell": {"Pd": 80, "Si": 20}, "in_r²SCAN_without_spin": {"density_g_cm3": 10.2, "one_cell's_rough_bulk_modulus_GPa": 170, "states_at_the_Fermi_level_per_eV_and_atom": 0.42, "mean_Bader_charges_e": {"Pd": -0.27, "Si": 1.08}}}, "over_the_voids": {"solution_energy_eV": {"count": 6, "mean": {"r²SCAN": -1.33, "PBEsol": -1.45, "RPBE": -1.37}, "r²SCAN's_range": [-1.56, -1.06], "r²SCAN's_standard_error": 0.07, "methods'_agreement_beyond_0.05_eV": {"on_each_member's_sign": {"agree": 6, "disagree": 0}, "on_each_pair's_order": {"agree": 12, "disagree": 0, "too_close_to_tell": 3}}}, "barrier_eV": {"count": 6, "mean": {"r²SCAN": 0.6, "PBEsol": 0.64, "RPBE": 0.55}, "r²SCAN's_range": [0.15, 0.96], "r²SCAN's_standard_error": 0.15, "methods'_agreement_beyond_0.05_eV": {"on_each_member's_sign": {"agree": 6, "disagree": 0}, "on_each_pair's_order": {"agree": 12, "disagree": 1, "too_close_to_tell": 2}}}, "top_over_the_element_eV": {"count": 6, "mean": {"r²SCAN": -0.73, "PBEsol": -0.81, "RPBE": -0.82}, "r²SCAN's_range": [-1.28], "r²SCAN's_standard_error": 0.13, "methods'_agreement_beyond_0.05_eV": {"on_each_member's_sign": {"agree": 6, "disagree": 0}, "on_each_pair's_order": {"agree": 13, "disagree": 0, "too_close_to_tell": 2}}}}, "voids": [{"cell": 1, "solution_energy_eV": {"r²SCAN": -1.06, "PBEsol": -1.1, "RPBE": -1.12}, "barrier_eV": {"r²SCAN": 0.37, "RPBE": 0.34}, "top_over_the_element_eV": {"r²SCAN": -0.69, "PBEsol": -0.65, "RPBE": -0.78}, "end_over_start_eV": {"r²SCAN": 0.13, "PBEsol": 0.07, "RPBE": 0.16}, "log10_of_the_hop's_rate_per_s": {"100 °C": {"r²SCAN": 7.9, "PBEsol": 6.8, "RPBE": 8.4, "spread": 1.6}, "400 °C": {"r²SCAN": 10.4, "PBEsol": 9.8, "RPBE": 10.6, "spread": 0.8}}, "in_r²SCAN": {"start's_distance_from_the_void_Å": 3.5, "at_the_start": {"neighbours": {"Pd": {"count": 9, "shortest_Å": 2.4, "mean_Å": 2.62}, "Si": {"count": 1, "shortest_Å": 2.65, "mean_Å": 2.65}}, "charge_e": 2.08, "volume_Å³": 5.2, "moment_μB": 0.0, "atoms_near": "Pd -1.75 -0.74 -1.47; Pd -0.44 1.20 2.04; Pd 0.58 -2.33 -0.15; Pd 2.12 0.09 -1.28; Pd 2.05 -0.01 1.45; Pd -0.19 1.54 -2.10; Si -1.24 2.34 -0.03; Pd 1.32 2.49 0.16; Pd -1.85 -1.96 0.98; Pd -2.89 0.75 0.62; Pd 0.41 -1.19 -3.03; Pd 0.17 -1.46 2.99"}, "host_atoms_displaced_over_1_Å_at_the_start": {}, "rise_in_the_cell's_pressure_on_insertion_GPa": 1.94, "estimated_change_at_a_relaxed_volume_eV": {"solution_energy": -0.1, "barrier": -0.04}, "at_the_top": {"neighbours": {"Pd": {"count": 8, "shortest_Å": 2.35, "mean_Å": 2.65}}, "charge_e": 2.01, "volume_Å³": 6.1, "moment_μB": 0.0, "atoms_near": "Pd 1.15 1.92 0.71; Pd -0.88 -1.49 -1.60; Pd -0.90 -0.66 2.22; Pd -1.67 1.70 0.85; Pd 0.97 1.29 -2.06; Si -0.86 -2.55 0.71; Pd 1.56 -2.35 -0.67; Pd 1.96 -0.10 2.23; Pd -2.89 -0.87 0.14; Pd -2.29 0.82 -1.89; Si 1.12 -1.08 -2.75; Pd 1.12 -2.68 2.02"}, "moving_most_across_the_top": "the guest", "at_the_end": {"neighbours": {"Pd": {"count": 9, "shortest_Å": 2.33, "mean_Å": 2.61}, "Si": {"count": 1, "shortest_Å": 2.64, "mean_Å": 2.64}}, "charge_e": 2.1, "volume_Å³": 5.1, "moment_μB": 0.0}, "jump_Å": 3.0, "neighbours_left_behind": 7, "other_atoms_that_moved_over_1_Å": [], "band": [[0.0, 0.0], [0.0, 0.04], [0.1, 0.04], [0.2, 0.12], [0.8, 0.41], [1.3, 0.4], [1.9, 0.44], [2.4, 0.39], [2.7, 0.38], [2.9, 0.24], [3.0, 0.2]], "other_bands'_tops_eV": ["0.46", "0.50", "0.50", "0.50", "0.58"], "moved_with_spin": false, "rise_in_the_cell's_pressure_from_start_to_top_GPa": 0.33}}, {"cell": 1, "solution_energy_eV": {"r²SCAN": -1.56, "PBEsol": -1.62, "RPBE": -1.59}, "barrier_eV": {"r²SCAN": 0.96, "PBEsol": 0.94, "RPBE": 0.87}, "top_over_the_element_eV": {"r²SCAN": -0.6, "PBEsol": -0.68, "RPBE": -0.71}, "end_over_start_eV": {"r²SCAN": 0.52, "PBEsol": 0.39, "RPBE": 0.55}, "log10_of_the_hop's_rate_per_s": {"100 °C": {"r²SCAN": 0.0, "PBEsol": 0.3, "RPBE": 1.1, "spread": 1.1}, "400 °C": {"r²SCAN": 6.0, "PBEsol": 6.1, "RPBE": 6.6, "spread": 0.6}}, "in_r²SCAN": {"start's_distance_from_the_void_Å": 0.7, "at_the_start": {"neighbours": {"Pd": {"count": 9, "shortest_Å": 2.45, "mean_Å": 2.59}}, "charge_e": 2.02, "volume_Å³": 5.6, "moment_μB": 0.0, "atoms_near": "Pd 0.77 -2.29 0.42; Pd -1.37 2.04 0.59; Pd 1.01 -0.79 -2.19; Pd -1.17 0.87 -2.09; Pd 1.40 2.03 -0.70; Pd 1.23 1.22 1.90; Pd -1.64 -1.69 -1.11; Pd -0.88 -1.18 2.32; Pd 2.76 -0.42 -0.08; Si 1.55 -1.03 2.22; Si -2.55 0.27 1.69; Si -0.48 3.01 -1.65; Pd -3.43 0.40 -0.45"}, "host_atoms_displaced_over_1_Å_at_the_start": {"Pd": 1, "Si": 1}, "rise_in_the_cell's_pressure_on_insertion_GPa": 1.77, "estimated_change_at_a_relaxed_volume_eV": {"solution_energy": -0.09, "barrier": -0.02}, "at_the_top": {"neighbours": {"Pd": {"count": 7, "shortest_Å": 2.35, "mean_Å": 2.5}}, "charge_e": 2.05, "volume_Å³": 5.5, "moment_μB": 0.0, "atoms_near": "Pd 2.15 -0.94 0.14; Pd -0.38 2.32 -0.20; Pd -0.78 -1.43 -1.77; Pd -1.00 0.62 2.13; Pd -1.07 -2.06 0.97; Pd 1.57 1.02 -1.83; Pd 2.13 1.61 0.96; Si -3.00 -0.38 0.98; Pd 1.70 -0.40 2.73; Pd -2.87 0.30 -1.49; Si 1.92 -1.76 -2.00; Si -0.37 -1.37 3.26; Pd 1.01 -3.40 -0.32"}, "moving_most_across_the_top": "the guest", "at_the_end": {"neighbours": {"Pd": {"count": 9, "shortest_Å": 2.44, "mean_Å": 2.58}}, "charge_e": 2.04, "volume_Å³": 5.4, "moment_μB": 0.0}, "jump_Å": 2.36, "neighbours_left_behind": 4, "other_atoms_that_moved_over_1_Å": ["Pd 2.1", "Si 1.6", "Pd 1.2"], "band": [[0.0, 0.0], [0.3, 0.27], [0.9, 0.47], [1.5, 0.55], [1.8, 0.98], [2.1, 0.75], [2.4, 0.59]], "other_bands'_tops_eV": ["1.35", "1.35", "1.36", "1.39", "1.53 (unfinished)"], "moved_with_spin": false, "rise_in_the_cell's_pressure_from_start_to_top_GPa": 0.21}}, {"cell": 2, "solution_energy_eV": {"r²SCAN": -1.41, "PBEsol": -1.52, "RPBE": -1.42}, "barrier_eV": {"r²SCAN": 0.96, "PBEsol": 1.14, "RPBE": 0.92}, "top_over_the_element_eV": {"PBEsol": -0.39, "RPBE": -0.5}, "end_over_start_eV": {"r²SCAN": 0.08, "PBEsol": 0.03, "RPBE": 0.05}, "log10_of_the_hop's_rate_per_s": {"100 °C": {"r²SCAN": -0.1, "PBEsol": -2.5, "RPBE": 0.5, "spread": 3.0}, "400 °C": {"r²SCAN": 5.9, "PBEsol": 4.6, "RPBE": 6.3, "spread": 1.7}}, "in_r²SCAN": {"start's_distance_from_the_void_Å": 0.4, "at_the_start": {"neighbours": {"Pd": {"count": 9, "shortest_Å": 2.4, "mean_Å": 2.61}}, "charge_e": 2.05, "volume_Å³": 5.4, "moment_μB": 0.0, "atoms_near": "Pd -0.22 -2.34 -0.51; Pd -0.58 0.31 2.33; Pd -0.26 2.38 0.55; Pd -0.80 1.42 -1.95; Pd 2.18 1.03 0.97; Pd 2.24 -0.93 -0.99; Pd -2.57 0.38 0.45; Si 1.36 2.13 -1.23; Si 0.45 -1.15 -2.56; Pd 1.48 -1.80 1.72; Pd -2.00 -0.95 -1.99; Pd -2.45 -2.27 1.08"}, "host_atoms_displaced_over_1_Å_at_the_start": {}, "rise_in_the_cell's_pressure_on_insertion_GPa": 1.6, "estimated_change_at_a_relaxed_volume_eV": {"solution_energy": -0.07, "barrier": -0.07}, "at_the_top": {"neighbours": {"Pd": {"count": 6, "shortest_Å": 2.33, "mean_Å": 2.44}}, "charge_e": 2.07, "volume_Å³": 5.4, "moment_μB": 0.0, "atoms_near": "Pd -1.57 0.05 1.72; Pd 2.04 1.04 0.59; Pd 1.06 -1.42 -1.59; Pd -1.55 0.21 -1.88; Pd 0.28 -2.30 1.05; Pd -1.38 2.17 -0.04; Si 0.54 1.20 2.50; Si -0.12 2.00 -2.11; Pd -1.58 -2.46 -1.08"}, "moving_most_across_the_top": "the guest", "at_the_end": {"neighbours": {"Pd": {"count": 8, "shortest_Å": 2.36, "mean_Å": 2.56}}, "charge_e": 2.06, "volume_Å³": 5.4, "moment_μB": 0.0}, "jump_Å": 4.21, "neighbours_left_behind": 7, "other_atoms_that_moved_over_1_Å": ["Pd 1.1"], "band": [[0.0, 0.0], [0.3, 0.26], [1.4, 0.92], [2.0, 0.75], [2.5, 0.75], [2.8, 0.71], [3.0, 0.73], [3.8, 0.72], [4.3, 0.27], [4.3, 0.21], [4.2, 0.24]], "band's_warnings": ["neb_end_point"], "other_bands'_tops_eV": ["1.08", "1.23", "1.31", "1.35", "1.39 (unfinished)"], "moved_with_spin": false, "rise_in_the_cell's_pressure_from_start_to_top_GPa": 0.64}}, {"cell": 2, "solution_energy_eV": {"r²SCAN": -1.27, "PBEsol": -1.29, "RPBE": -1.27}, "barrier_eV": {"r²SCAN": 0.82, "PBEsol": 0.73, "RPBE": 0.71}, "top_over_the_element_eV": {"PBEsol": -0.56, "RPBE": -0.57}, "end_over_start_eV": {"r²SCAN": 0.34, "PBEsol": 0.21, "RPBE": 0.27}, "log10_of_the_hop's_rate_per_s": {"100 °C": {"r²SCAN": 1.9, "PBEsol": 3.0, "RPBE": 3.3, "spread": 1.4}, "400 °C": {"r²SCAN": 7.0, "PBEsol": 7.7, "RPBE": 7.9, "spread": 0.9}}, "in_r²SCAN": {"start's_distance_from_the_void_Å": 0.5, "at_the_start": {"neighbours": {"Pd": {"count": 9, "shortest_Å": 2.33, "mean_Å": 2.61}, "Si": {"count": 1, "shortest_Å": 2.59, "mean_Å": 2.59}}, "charge_e": 2.05, "volume_Å³": 5.4, "moment_μB": 0.0, "atoms_near": "Pd -0.09 0.21 -2.32; Pd 0.99 -1.95 1.00; Pd -2.02 1.33 0.16; Pd 2.53 0.37 0.34; Si 1.10 0.09 2.34; Pd -1.22 -0.54 2.29; Pd 0.54 2.47 -0.80; Pd -2.12 -1.27 -1.09; Pd 0.07 2.18 1.88; Pd 1.93 -1.52 -1.55; Si -3.28 -0.56 0.94"}, "host_atoms_displaced_over_1_Å_at_the_start": {}, "rise_in_the_cell's_pressure_on_insertion_GPa": 1.87, "estimated_change_at_a_relaxed_volume_eV": {"solution_energy": -0.1, "barrier": 0.0}, "at_the_top": {"neighbours": {"Pd": {"count": 8, "shortest_Å": 2.43, "mean_Å": 2.58}, "Si": {"count": 1, "shortest_Å": 2.69, "mean_Å": 2.69}}, "charge_e": 2.01, "volume_Å³": 5.7, "moment_μB": 0.0, "atoms_near": "Pd 2.31 -0.33 0.67; Pd -1.54 -0.31 -1.89; Pd -0.76 2.18 -0.87; Pd 0.53 -1.98 -1.39; Pd -0.97 1.58 1.76; Pd -0.56 -2.34 1.06; Pd 1.08 0.60 -2.35; Si -0.43 -0.59 2.58; Pd 1.63 2.25 1.10; Pd -3.10 0.44 0.25"}, "moving_most_across_the_top": "Si, 4.4 Å from the guest", "at_the_end": {"neighbours": {"Pd": {"count": 9, "shortest_Å": 2.46, "mean_Å": 2.7}}, "charge_e": 1.87, "volume_Å³": 6.8, "moment_μB": 0.0}, "jump_Å": 2.12, "neighbours_left_behind": 5, "other_atoms_that_moved_over_1_Å": ["Si 2.0", "Pd 1.7", "Pd 1.2"], "band": [[0.0, 0.0], [0.1, 0.05], [0.2, 0.06], [0.5, 0.18], [1.0, 0.44], [1.4, 0.6], [1.8, 0.43], [2.0, 0.23], [2.1, 0.3], [2.1, 0.27], [2.1, 0.19]], "other_bands'_tops_eV": ["0.63", "0.67", "1.01 (unfinished)", "1.02 (unfinished)", "1.02 (unfinished)"], "moved_with_spin": false, "rise_in_the_cell's_pressure_from_start_to_top_GPa": 0.05}}, {"cell": 3, "solution_energy_eV": {"r²SCAN": -1.43, "PBEsol": -1.67, "RPBE": -1.46}, "barrier_eV": {"r²SCAN": 0.15, "PBEsol": 0.33, "RPBE": 0.11}, "top_over_the_element_eV": {"r²SCAN": -1.28, "PBEsol": -1.33, "RPBE": -1.35}, "end_over_start_eV": {"r²SCAN": 0.01, "PBEsol": 0.12, "RPBE": 0.01}, "log10_of_the_hop's_rate_per_s": {"100 °C": {"r²SCAN": 10.9, "PBEsol": 8.4, "RPBE": 11.4, "spread": 3.0}, "400 °C": {"r²SCAN": 12.1, "PBEsol": 10.7, "RPBE": 12.3, "spread": 1.6}}, "in_r²SCAN": {"start's_distance_from_the_void_Å": 3.0, "at_the_start": {"neighbours": {"Pd": {"count": 10, "shortest_Å": 2.51, "mean_Å": 2.65}}, "charge_e": 1.92, "volume_Å³": 6.1, "moment_μB": 0.0, "atoms_near": "Pd -0.13 2.39 -0.75; Pd 1.45 -1.87 -0.88; Pd 1.68 0.06 1.88; Pd 0.29 0.27 -2.51; Pd -1.69 -0.01 1.91; Pd -1.41 -2.02 -0.77; Pd -2.54 0.46 -0.73; Pd 0.13 -2.27 1.54; Pd 2.45 1.38 -0.50; Pd -0.08 2.28 1.91; Si -2.03 2.26 0.68"}, "host_atoms_displaced_over_1_Å_at_the_start": {"Pd": 4, "Si": 1}, "rise_in_the_cell's_pressure_on_insertion_GPa": 1.49, "estimated_change_at_a_relaxed_volume_eV": {"solution_energy": -0.07, "barrier": -0.05}, "at_the_top": {"neighbours": {"Pd": {"count": 8, "shortest_Å": 2.37, "mean_Å": 2.6}}, "charge_e": 1.96, "volume_Å³": 6.2, "moment_μB": 0.0, "atoms_near": "Pd -1.43 1.51 -1.12; Pd 0.66 -2.31 -0.32; Pd 0.95 -0.27 2.24; Pd 2.14 1.36 0.00; Pd -0.14 -0.53 -2.53; Pd -0.29 2.25 1.45; Pd -1.97 -0.17 2.02; Pd -2.06 -2.09 -0.22; Si -2.40 -0.66 -2.09; Pd 2.52 -0.40 -2.09; Pd 3.08 -1.17 0.41; Si -2.56 1.98 1.03; Pd 0.77 2.72 -1.94; Pd -0.62 -2.73 2.16"}, "moving_most_across_the_top": "the guest", "at_the_end": {"neighbours": {"Pd": {"count": 9, "shortest_Å": 2.32, "mean_Å": 2.57}}, "charge_e": 2.04, "volume_Å³": 5.3, "moment_μB": 0.0}, "jump_Å": 2.26, "neighbours_left_behind": 4, "other_atoms_that_moved_over_1_Å": ["Pd 2.0", "Pd 1.9", "Pd 1.9", "Pd 1.6", "Si 1.4", "Si 1.3", "Pd 1.2", "Pd 1.0"], "band": [[0.0, 0.0], [0.1, 0.14], [0.2, 0.11], [0.9], [1.8, 0.12], [2.0, 0.03], [2.3, -0.01]], "other_bands'_tops_eV": ["0.99", "1.00", "1.18", "1.21 (unfinished)", "1.68 (unfinished)", "1.71 (unfinished)"], "moved_with_spin": false, "rise_in_the_cell's_pressure_from_start_to_top_GPa": 0.53}}, {"cell": 3, "took_the_site_of_a_host_atom": "Si", "doubts": ["Some of these results are doubtful; see the notes after them."], "solution_energy_eV": {"r²SCAN": -1.26, "PBEsol": -1.47, "RPBE": -1.33}, "barrier_eV": {"r²SCAN": 0.34, "RPBE": 0.35}, "top_over_the_element_eV": {"r²SCAN": -0.92, "PBEsol": -1.25, "RPBE": -0.98}, "end_over_start_eV": {"RPBE": 0.32}, "log10_of_the_hop's_rate_per_s": {"100 °C": {"r²SCAN": 8.3, "PBEsol": 9.9, "RPBE": 8.1, "spread": 1.8}, "400 °C": {"r²SCAN": 10.6, "PBEsol": 11.5, "RPBE": 10.5, "spread": 1.0}}, "in_r²SCAN": {"start's_distance_from_the_void_Å": 1.7, "at_the_start": {"neighbours": {"Pd": {"count": 9, "shortest_Å": 2.37, "mean_Å": 2.56}}, "charge_e": 2.02, "volume_Å³": 5.4, "moment_μB": 0.0, "atoms_near": "Pd -1.50 1.84 0.09; Pd 0.76 -1.92 -1.27; Pd 1.98 -0.67 1.24; Pd -0.30 0.65 2.47; Pd -1.29 -2.14 0.63; Pd 1.12 2.23 0.76; Pd -0.48 0.93 -2.41; Pd 2.23 0.61 -1.34; Pd -2.57 -0.28 -0.89; Pd -2.73 -0.17 1.92"}, "host_atoms_displaced_over_1_Å_at_the_start": {"Pd": 1, "Si": 2}, "rise_in_the_cell's_pressure_on_insertion_GPa": 1.58, "estimated_change_at_a_relaxed_volume_eV": {"solution_energy": -0.08, "barrier": 0.02}, "at_the_top": {"neighbours": {"Pd": {"count": 9, "shortest_Å": 2.41, "mean_Å": 2.56}}, "charge_e": 2.0, "volume_Å³": 5.6, "moment_μB": 0.0, "atoms_near": "Pd 0.41 -1.76 -1.59; Pd -1.68 1.74 0.04; Pd 1.83 -0.47 1.54; Pd 0.95 2.27 0.58; Pd -0.52 0.68 2.39; Pd -1.11 -2.19 0.80; Pd -0.58 1.00 -2.42; Pd 2.28 0.49 -1.42; Pd -2.43 -0.66 -1.06; Pd -2.91 -0.22 1.79; Pd 2.43 -2.55 0.13"}, "moving_most_across_the_top": "Pd, 3.5 Å from the guest", "at_the_end": {"neighbours": {"Pd": {"count": 9, "shortest_Å": 2.41, "mean_Å": 2.59}}, "charge_e": 1.99, "volume_Å³": 5.7, "moment_μB": 0.0}, "jump_Å": 2.39, "neighbours_left_behind": 5, "other_atoms_that_moved_over_1_Å": ["Si 1.8", "Pd 1.3"], "band": [[0.0, 0.0], [0.1, 0.19], [0.1, 0.37], [0.2], [0.2, 0.42], [0.2, 0.36], [0.3, 0.41], [0.8, 0.35], [1.2, 0.37], [2.0, 0.3], [2.4, 0.21]], "other_bands'_tops_eV": ["0.45", "0.90", "1.01", "0.85 (unfinished)", "1.10 (unfinished)"], "moved_with_spin": false, "rise_in_the_cell's_pressure_from_start_to_top_GPa": -0.27}, "notes_on_the_results": {"doubts": ["The motion across the top is chiefly that of other atoms, so the barrier of the hopping atom's own step may differ."]}}], "run_times": ["a search for paths on the learned potential PET-MAD-S 1.6 (101 atoms): 3,422 s on 16 vCPUs (AMD EPYC).", "r²SCAN relaxations and elastic bands in our DFT code, for a guest in a void, 16 runs (101 atoms): 38 to 114 s each on one H200.", "searches for saddles and their ends with a learned potential, and not DFT, 7 runs (101 atoms): 79 to 175 s each on one shared H100.", "a search for paths on the learned potential PET-MAD-S 1.6, 3 runs (101 atoms): 1,843 to 4,040 s each on 4 vCPUs (AMD EPYC).", "searches for lower electronic states, and single points in r²SCAN, PBEsol and RPBE, in our DFT code, 8 runs (100 to 101 atoms): 31 to 85 s each on one H200.", "r²SCAN relaxation of an element's crystal in our DFT code (1 atoms): 6 s on 8 vCPUs (AMD EPYC).", "PBEsol relaxation of an element's crystal in our DFT code (1 atoms): 5 s on 8 vCPUs (AMD EPYC).", "RPBE relaxation of an element's crystal in our DFT code (1 atoms): 6 s on 8 vCPUs (AMD EPYC).", "searches for lower electronic states, and single points in r²SCAN, PBEsol and RPBE, in our DFT code (100 atoms): 33 s on one H100."]}